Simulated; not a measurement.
{"formula": "CaPb2Cl6", "space_group": "P4_2/mnm", "property": "Bader charges", "method": {"name": "r²SCAN+rVV10, with Bader's analysis of the density", "program": "our DFT code", "known_error": "In our tests on over 100 crystals, our DFT code's and VASP's mean charges of an element differed by 0.01 e in the median, and by about 0.3 e at most, in perchlorates, where our DFT code's match a calculation with all the electrons."}, "notes": ["A Bader charge is not an oxidation state: in a salt it's usually smaller, and in an alloy it also counts how the atoms share the space.", "Our own script averages the atoms' charges, and gives any maximum of the density on a bond between two like atoms of a non-metal or metalloid to those atoms.", "The values leave out spin–orbit coupling.", "The remaining notes are on the crystal's structure and ground state.", "Without spin–orbit coupling, the gap in r²SCAN+rVV10 of a halide of Tl or Pb is typically about 10% too narrow.", "With spin–orbit coupling a gap in r²SCAN+rVV10 is usually too narrow, so it needn't be nearer the real one than the gap without."], "values": {"mean_charges_e": {"Ca": 1.61, "Pb": 1.37, "Cl": -0.72}, "mean_basin_volumes_Å3": {"Ca": 13.3, "Pb": 24.4, "Cl": 35.7}}, "structure": {"cell": {"a": 6.584, "c": 12.983}, "sites": [["Ca", "2a", 0, 0, 0], ["Pb", "4e", 0, 0, 0.3336], ["Cl", "4f", 0.2934, 0.2934, 0], ["Cl", "8j", 0.3078, 0.3078, 0.3407]], "relaxed_in": "r²SCAN+rVV10", "starting_structure": "a calculated one from the Alexandria database"}, "ground_state": {"method": "r²SCAN+rVV10", "program": "our DFT code", "energy_above_hull_meV_per_atom": 62, "magnetic_order": "none"}, "run_times": {"this_property": ["Our DFT code, r²SCAN+rVV10 single point with Bader charges (18 atoms, 64 k-points): 75 s on 4 vCPUs (Intel Xeon)."]}}